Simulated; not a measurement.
{"title": "A matched pair for the selective deposition of SiO₂: SiH(NMe₂)₃, with aniline as the inhibitor, on Cu(111) and on SiOCH", "precursor": "SiH(NMe₂)₃ [tris(dimethylamino)silane]", "inhibitor": "aniline", "co-reactant": "H₂O [water]", "series": ["Selective deposition: each precursor, after aniline, on two surfaces. The first is bare Cu(111), and the second is methylated amorphous SiO₂ (a model of SiOCH), with 2.8 Si–CH₃ and 1.4 OH per nm²"], "method": "Plane-wave PAW DFT, on periodic slabs. Learned potentials quenched any glass and proposed the poses and paths, and r²SCAN+rVV10 refined the lowest, so it gives the structures, bond lengths and charges. The other functionals' energies are single points on those structures, with hybrids only where the slab has a gap. A lower pose or path may exist, and only a few sorts of first reaction were searched. On a layer those were up to three sorts at what is left of the surface, and one attack on the inhibitor.", "known_errors": "Such calculations failed our test of whether they predict a measured selectivity. A kinetic rule, which we fixed beforehand, turned their energies into a call of growth on one surface, on the other, or with no selectivity. It was right for 22 of 50 published cases (44%), where always saying “no selectivity” is right for 25. Of the 25 selective cases it got 6 and had 3 backwards, and it called 9 of the other 25 selective. Where all the functionals agreed it was right for 19 of 38. On 24 further cases it got 11, as does that same guess. This tests the slabs, the energies and that rule together, and says nothing of any one energy's accuracy. The simpler comparisons of rates that are given here weren't tested themselves, and neither they nor the methods' agreement should be read as a forecast of whether or where a film grows. Each surface is one small, ideal patch, which is taken to stay as it is. A rate is that of the most reactive site that was found, however scarce, so a face with few such sites can seem as reactive as one with many. Steps, grain boundaries, dirt, later reactions, the precursor's decomposition in the gas and the growth of nuclei are left out, so a ratio of first steps' rates isn't a film's selectivity. This method's transition states missed our check against measurements: r²SCAN+rVV10 put 18 of 19, mostly of small molecules on silicon and metals, lower against the gas than experiments do, and was off by 0.38 eV on average (76% of their mean size, or 3.7 decades in a rate at 250 °C), and rev-vdW-DF2 by 0.30 eV (59%). A second check judged r²SCAN+rVV10's mean errors by pass marks that we fixed beforehand. Its measurements are mostly of small molecules, and its desorptions mostly of weakly bound ones, near 200 K. The 55 free-energy barriers to desorption from metals were 22% off, mostly too high, which passes, but is no better than guessing one value for all (rev-vdW-DF2 was 30% off, mostly too low, and misses). Without Au and Ag r²SCAN+rVV10's error is 32%, which would miss. The 31 on bare oxides and graphite were 18% off, which passes (rev-vdW-DF2 was 29% off, and misses). The 20 prefactors of desorption were 1.5 decades off, mostly too high, which only just passes, but is no better than guessing one value for all. The 16 free-energy barriers to a first reaction on metals were 26% off, mostly too low, which misses (rev-vdW-DF2 was 26% off, mostly too low, and misses). The 14 free-energy barriers to a layer's decomposition on metals were 51% off, mostly too high, which misses, and is no better than guessing one value for all (rev-vdW-DF2 was 50% off, and misses). The worst was four times too high, in a perfect layer that left its fragments no free site, and 3 more layers gave no value. The 10 chances that a precursor reacts at a collision were 4.2 decades off, too high in 8, which misses, and is no better than guessing one value for all (rev-vdW-DF2 was 4.0 decades off, too high in 8, and misses). About half of those references are our estimates from the dose that saturates a face, whereas the calculation is for its best site. The 12 chances that H₂ or CH₄ reacts at a collision with a metal were 1.6 decades off, too high in 12, which passes (rev-vdW-DF2 was 1.0 decades off, too high in 10, and passes). The 43 full layers' densities were 27% off, which misses. On metals the outcome was right for 42 of 43 molecules that react on heating, and 18 of 27 that leave whole, which misses. Another 5 of its slowest cases hadn't ended. No rate was checked for a precursor of Mo, Ru or Hf, on a native oxide, or for any precursor on a layer. The SiOCH slab may not be in its lowest form. ", "definitions": "Energies are electronic ones, in eV, with no zero-point term. A binding energy, a top and a reaction energy count from the surface and the molecule apart, and are negative where they lie lower. A reaction's top is its highest saddle, or what stands in for one, and its products may lie higher still. Its barrier is that top above the whole molecule's bound state, as it's given. No barrier was searched between that state and the gas or a path's start, so the desorption barrier is taken as the binding's size. A reaction's values are those of the site where its path was followed, and its product may lie lower at another. A table of the fastest reaction's rates takes each method's own fastest at each temperature. But on a layer each reaction's way in from the gas was followed too, and gives the top where it's the harder step. A layer's loss counts from the intact layer, with any co-reactant apart. It's that of one of the better-held molecules, so a weaker one may go sooner, and the last ones later. A method that has no value for it is given r²SCAN+rVV10's in the fates. Those and the uptakes are a freshly dosed layer's, before any co-reactant. A star marks what is bound to the surface, and ·H a molecule or ligand that has taken up a hydrogen.", "rates": {"about": "Rates are by transition-state theory, from each named method's energies on r²SCAN+rVV10's structures, with a value for each temperature. The spread is the range of the methods' logarithms. rev-vdW-DF2 and optB88-vdW are close kin, so their agreement shows little. Gases are ideal, with their translation, rigid rotation, symmetry number and spin. Calculated vibrations are r²SCAN+rVV10's harmonic ones, of the whole molecule and of the surface's light atoms that it engages. A small imaginary one counts as real, and any under 50 cm⁻¹ is raised to that. Estimated vibrations come from a rule of ours, which turns a gas's rigid motions into soft vibrations and is fitted to calculated ones, so their prefactors are only typical ones. On 919 calculated states, most of them outside that fit, it misses the free energy's thermal part by 12% on average (about 13-fold in a rate at 280 °C), and by far more with bulky ligands, so it's shifted to match a like calculated state where there is one. For a bulky precursor that is bonded or reacting on an insulator's layer, that shift instead comes from fits of ours to how tightly its structure is held, made on about 4,000 calculated states. With each face left out in turn, they miss those states' thermal part by 5% on average (about threefold in a rate at 250 °C). They're less sure in the most crowded states, and at a top that is no saddle. On a conductor's layer the same fits are used, and are less sure, since they were made on insulators. They're corrected there by half of their mean miss on the clean face, for that precursor or else for others. Every site is taken to cover 0.2 nm², to match the calculated one, to ignore its neighbours and to trap each molecule that strikes it while it's empty. Desorption follows from that by detailed balance. “At once” marks a constant over kT/h, about 10¹³ s⁻¹, where this theory fails and no spread is given. A reaction's rate is how fast an unreacted site is converted for good, if that were its only reaction. A product can fall back until its by-product leaves, or until a further step uses it up, which is assumed to take a second. Only the time that a site spends unreacted is counted, so a rate can exceed that step's. A layer's group that leaves as a molecule counts as lost only once it's in the gas. An H atom that splits off an arriving molecule on a metal is assumed not to return. The rate includes the wait for a molecule, so it can't exceed the collisions, and methods that all reach that limit may still differ on the barrier. Tunnelling, other conformers and a weakly bound molecule's free gliding are left out, so the spread isn't the whole error. These are single steps on an ideal face, and not rates of growth.", "celsius": [150, 250, 350], "pressures_Pa": {"precursor": 10, "inhibitor": 100, "co-reactant": 100}}, "surfaces": {"Cu(111)": {"is": "bare Cu(111)", "work_function_eV": {"r²SCAN+rVV10": 4.93}}, "SiOCH": {"is": "methylated amorphous SiO₂ (a model of SiOCH), with 2.8 Si–CH₃ and 1.4 OH per nm²", "note": "This is one patch of 1.5 nm² of one glass, whose sites differ from each other and from other patches'. It has strained small rings, and hollows about 5 Å deep. Its methyls are all on top, where a real low-k film also has them inside, and often pores.", "slab's_band_edges_from_the_vacuum_eV": {"r²SCAN+rVV10": {"highest_filled": -7.73, "lowest_empty": -1.43}, "HSE06-D3(BJ)": {"highest_filled": -8.57, "lowest_empty": -1.24}}}}, "precursor_on_the_clean_surfaces": {"Cu(111)": {"cell": "0.88 nm², 64 atoms before the gas, 4×4 k-points and 510 eV", "whole_molecule": {"held_by": "1 bond between its N and the face's Cu", "shortest_distances_Å": {"its N to the face's Cu": 2.28}, "its_most_stretched_bond": "Si–N, by 3%", "bader_charge_of_the_bound_molecule_e": 0.02, "binding_energy_eV": {"r²SCAN+rVV10": -1.15, "rev-vdW-DF2": -0.75, "optB88-vdW": -0.91, "spread": "0.40 eV (35%)"}, "vibrations": "calculated", "desorption": {"log10_prefactor_per_second_at_250_C": 19.0, "log10_rate_constant_per_second": {"r²SCAN+rVV10": [6.1, 8.6, 10.3], "rev-vdW-DF2": [10.9, 12.5, "at once"], "optB88-vdW": [9.1, 11.0, 12.3], "spread": [4.8, 3.9, null]}}}, "fastest_reaction_by_r²SCAN+rVV10_at_250_C": {"equation": "SiH(NMe₂)₃ → Si(NMe₂)₃* + H*", "doubts": ["Some of these results are doubtful; see the notes after them."], "sort": "scission of its Si–H bond", "lengths_at_its_top_Å": {"Si–H, parting": 1.71}, "bader_charge_of_the_gas's_atoms_at_its_end_e": -0.32, "reaction_energy_eV": {"r²SCAN+rVV10": -1.59, "rev-vdW-DF2": -1.0, "optB88-vdW": -1.04, "spread": "0.59 eV (37%)"}, "vibrations": "calculated", "log10_prefactor_per_second_at_250_C": 12.8, "notes_on_the_results": {"doubts": ["By r²SCAN+rVV10 at 250 °C its H could return within a second, so its rate holds only if that H is carried off.", "Its reaction energy is that of a lower form of the product, to which no way was calculated."]}}, "other_reactions": [{"equation": "SiH(NMe₂)₃ → SiH(NMe₂)₂* + NMe₂*", "r²SCAN+rVV10": {"reaction_energy_eV": -0.99}, "notes_on_the_results": {"doubts": ["At 250 °C its product mostly falls back."]}}]}, "SiOCH": {"cell": "1.45 nm², 109 atoms before the gas, 1×1 k-points and 540 eV", "whole_molecule": {"held_by": "1 hydrogen bond between its N and the face's H", "shortest_distances_Å": {"its N to the face's H": 1.65}, "bader_charge_of_the_bound_molecule_e": 0.09, "binding_energy_eV": {"r²SCAN+rVV10": -0.88, "rev-vdW-DF2": -0.82, "optB88-vdW": -1.06, "HSE06-D3(BJ)": -0.92, "ωB97M-V": -0.87, "spread": "0.24 eV (27%)"}, "vibrations": "calculated", "desorption": {"log10_prefactor_per_second_at_250_C": 18.5, "log10_rate_constant_per_second": {"r²SCAN+rVV10": [9.2, 11.0, 12.2], "rev-vdW-DF2": [10.0, 11.6, 12.7], "optB88-vdW": [7.1, 9.3, 10.7], "HSE06-D3(BJ)": [8.7, 10.6, 11.9], "ωB97M-V": [9.3, 11.1, 12.3], "spread": [2.9, 2.3, 2.0]}}}, "fastest_reaction_by_r²SCAN+rVV10_at_250_C": {"equation": "O–H* + SiH(NMe₂)₃ → O–SiH(NMe₂)₂* + HNMe₂", "sort": "exchange of its NMe₂ with the face's O–H", "lengths_at_its_top_Å": {"O–H, parting": 1.61, "H–N, forming": 1.06, "Si–O, forming": 2.48}, "reaction_energy_with_the_by_product_in_the_gas_eV": {"r²SCAN+rVV10": -1.03, "rev-vdW-DF2": -0.94, "optB88-vdW": -1.12, "HSE06-D3(BJ)": -1.12, "ωB97M-V": -1.06, "spread": "0.18 eV (17%)"}, "desorption_barrier_of_the_by_product_eV": {"r²SCAN+rVV10": 0.35, "rev-vdW-DF2": 0.33, "optB88-vdW": 0.49, "HSE06-D3(BJ)": 0.37, "ωB97M-V": 0.39, "spread": "0.16 eV (46%)"}, "vibrations": "calculated", "log10_prefactor_per_second_at_250_C": 11.3}, "other_reactions": [{"equation": "O–H* + SiH(NMe₂)₃ → O–Si(NMe₂)₃* + H₂", "r²SCAN+rVV10": {"reaction_energy_with_the_by_product_in_the_gas_eV": -1.75}}]}}, "inhibitor_on_the_clean_surfaces": {"Cu(111)": {"cell": "0.88 nm², 64 atoms before the gas, 4×4 k-points and 510 eV", "whole_molecule": {"held_by": "1 bond between its N and the face's Cu", "shortest_distances_Å": {"its N to the face's Cu": 2.21}, "bader_charge_of_the_bound_molecule_e": 0.06, "binding_energy_eV": {"r²SCAN+rVV10": -1.18, "rev-vdW-DF2": -0.86, "optB88-vdW": -0.96, "spread": "0.32 eV (27%)"}, "vibrations": "calculated", "desorption": {"log10_prefactor_per_second_at_250_C": 17.2, "log10_rate_constant_per_second": {"r²SCAN+rVV10": [4.3, 6.8, 8.4], "rev-vdW-DF2": [8.1, 9.8, 11.0], "optB88-vdW": [6.9, 8.9, 10.2], "spread": [3.8, 3.0, 2.6]}}}, "fastest_reaction_by_r²SCAN+rVV10_at_250_C": {"equation": "aniline → NHPh* + H*, by N–H scission", "doubts": ["Some of these results are doubtful; see the notes after them."], "sort": "scission of its N–H bond", "lengths_at_its_top_Å": {"N–H, parting": 1.62}, "bader_charge_of_the_gas's_atoms_at_its_end_e": -0.78, "vibrations": "calculated", "log10_prefactor_per_second_at_250_C": 12.5, "notes_on_the_results": {"doubts": ["By r²SCAN+rVV10 at 250 °C its H could return within a second, so its rate holds only if that H is carried off.", "Its reaction energy is that of a lower form of the product, to which no way was calculated."]}}, "other_reactions": [{"equation": "aniline → C₆H₆N* + H*, by C–H scission"}]}, "SiOCH": {"cell": "1.45 nm², 109 atoms before the gas, 1×1 k-points and 540 eV", "whole_molecule": {"held_by": "1 hydrogen bond between its N and the face's H and 1 hydrogen bond between its H and the face's O", "shortest_distances_Å": {"its N to the face's H": 1.87, "its H to the face's O": 2.24}, "bader_charge_of_the_bound_molecule_e": 0.06, "binding_energy_eV": {"r²SCAN+rVV10": -0.93, "rev-vdW-DF2": -0.91, "optB88-vdW": -1.13, "HSE06-D3(BJ)": -1.05, "ωB97M-V": -0.98, "spread": "0.22 eV (24%)"}, "vibrations": "calculated", "desorption": {"log10_prefactor_per_second_at_250_C": 17.6, "log10_rate_constant_per_second": {"r²SCAN+rVV10": [7.8, 9.7, 10.9], "rev-vdW-DF2": [8.1, 9.9, 11.1], "optB88-vdW": [5.4, 7.8, 9.3], "HSE06-D3(BJ)": [6.3, 8.5, 9.9], "ωB97M-V": [7.2, 9.2, 10.5], "spread": [2.7, 2.1, 1.8]}}}, "fastest_reaction_by_r²SCAN+rVV10_at_250_C": {"equation": "aniline → NHPh* + H*, by N–H scission, opening one of the face's Si–O bonds", "doubts": ["Some of these results are doubtful; see the notes after them."], "sort": "scission of its N–H bond", "lengths_at_its_top_Å": {"N–H, parting": 1.48, "O–Si, parting": 1.95, "H–O, forming": 1.08, "N–Si, forming": 1.84}, "bader_charge_of_the_gas's_atoms_at_its_end_e": -0.11, "vibrations": "calculated", "log10_prefactor_per_second_at_250_C": 12.2, "notes_on_the_results": {"doubts": ["By r²SCAN+rVV10 at 250 °C its product mostly falls back, so its rate rests on the assumed further step, and would be higher if that is quicker."]}}, "other_reactions": [{"equation": "OH* + aniline → NHPh* + H₂O", "r²SCAN+rVV10": {"reaction_energy_with_the_by_product_in_the_gas_eV": 0.24}}]}}, "inhibitor_layers": {"Cu(111)": {"form": "a layer of C₆H₆N from aniline, held by N–Cu bonds (aniline → C₆H₆N* + ½ H₂)", "height_Å": 6.4, "bonds_to_the_face": {"N–Cu": {"for_each_molecule": 2.0, "mean_Å": 2.04}}, "share_of_the_face_hidden_from_above": 1.0, "widest_opening_from_above_Å": 0.1, "widest_opening_with_one_missing_Å": 1.8, "energy_of_adding_the_first_eV": {"r²SCAN+rVV10": -0.46, "rev-vdW-DF2": -0.1, "optB88-vdW": -0.18, "spread": "0.36 eV (78%)"}, "loss_by_H₂O": {"equation": "C₆H₆N* + H₂O → aniline + OH*", "doubts": ["Some of these results are doubtful; see the notes after them."], "reaction_energy_with_the_by_product_in_the_gas_eV": {"r²SCAN+rVV10": 0.24, "rev-vdW-DF2": 0.18, "optB88-vdW": 0.34, "spread": "0.16 eV (67%)"}, "the_same_with_the_product_settled_to_a_lower_form_which_the_rates_do_not_use_eV": {"r²SCAN+rVV10": 0.1, "rev-vdW-DF2": 0.03, "optB88-vdW": 0.17, "spread": "0.14 eV (140%)"}, "vibrations": "calculated", "log10_rate_per_molecule_per_second": {"r²SCAN+rVV10": [0.7, 0.9, 1.0], "rev-vdW-DF2": [-0.9, -0.4, 0.0], "optB88-vdW": [-0.5, 0.0, 0.3], "spread": [1.6, 1.3, 1.0]}, "notes_on_the_results": {"doubts": ["The layer is crowded, in that its weakest molecule gains 0.6 eV less than a lone one in r²SCAN+rVV10. Any one molecule's loss can relieve that, so a fast loss may only thin the layer."]}}, "notes_on_the_results": {"doubts": ["At 200 °C, with the inhibitor at 100 Pa and what it gives off at 0.1 Pa, this layer's free energy is about 1.2 eV a cell above that of the clean face, by r²SCAN+rVV10 and a lone molecule's thermal terms. So it would fill only with more of the inhibitor, or less of that gas."]}}, "SiOCH": {"form": "a layer of C₆H₆N and H from aniline, held by N–Si bonds, in which each molecule has opened one of the face's own bonds (aniline → C₆H₆N* + H*)", "doubts": ["Some of these results are doubtful; see the notes after them."], "height_Å": 5.3, "bonds_to_the_face": {"N–Si": {"for_each_molecule": 1.0, "mean_Å": 1.73}}, "hydrogen_bonds": {"the face's O–H to its N": {"for_each_molecule": 0.2, "mean_Å": 1.81}}, "share_of_the_face_hidden_from_above": 0.88, "widest_opening_from_above_Å": 2.2, "widest_opening_with_one_missing_Å": 3.1, "face's_protons_left_in_the_cell": {"O–H": 8}, "energy_of_adding_the_first_eV": {"r²SCAN+rVV10": -0.95, "rev-vdW-DF2": -0.88, "optB88-vdW": -1.04, "HSE06-D3(BJ)": -1.04, "ωB97M-V": -0.98, "spread": "0.16 eV (17%)"}, "notes_on_the_results": {"doubts": ["By r²SCAN+rVV10 this form wouldn't be taken up in 100 s at 100 Pa and then stay for a second, between 100 and 300 °C, so the layer may not form.", "Its first molecule's energy is -0.95 eV in r²SCAN+rVV10, where the separate calculation of its reactions on the clean face gave -0.54, at another site or in another pose or cell.", "The layer with a hole lies 0.5 eV above the best packing of as many molecules, and one of its face's atoms is 3.3 Å from its place on the clean face. So the hole may be more reactive than a site that was never filled."]}}}, "precursor_on_a_full_layer": {"Cu(111)": {"note": "These take the layer as given, though r²SCAN+rVV10 doesn't show it to stay at 350 °C.", "not_searched": ["The clean face's reaction SiH(NMe₂)₃ → SiH(NMe₂)₂* + NMe₂* wasn't searched here.", "The products of scission of its Si–H bond didn't keep their bonds as DFT relaxed them."], "whole_molecule": {"held_by": "no bond or hydrogen bond, going by distances", "shortest_distances_Å": {"its H to an inhibitor's H": 2.14}, "height_of_its_Si_above_the_undisturbed_layer's_highest_heavy_atom_Å": 4.0, "bader_charge_of_the_bound_molecule_e": 0.0, "binding_energy_eV": {"r²SCAN+rVV10": -0.44, "rev-vdW-DF2": -0.38, "optB88-vdW": -0.62, "spread": "0.24 eV (55%)"}, "vibrations": "estimated", "desorption": {"log10_rate_constant_per_second": {"r²SCAN+rVV10": ["at once", "at once", "at once"], "rev-vdW-DF2": ["at once", "at once", "at once"], "optB88-vdW": [12.3, "at once", "at once"]}}}}, "SiOCH": "It wasn't calculated, since this layer isn't shown to stay at any of these temperatures, by any of the methods."}, "precursor_on_a_layer_with_one_molecule_missing": {"Cu(111)": "Its search failed, or found no lasting reaction though the full layer's did, so no value is given.", "SiOCH": "It wasn't calculated, since this layer isn't shown to stay at any of these temperatures, by any of the methods."}, "comparison": {"about": "These are calculated steps on ideal slabs, and no forecast of whether or where a film grows, even where the methods agree. A rule that we built on such steps called 22 of 50 published cases of selective deposition rightly (44%), where always saying “no selectivity” gets 25. What follows comes from the same states as the rates above. The precursor's uptake is how often an empty site gains it for at least a second. Where the bound molecule stays that long, every collision is assumed to count, less any that a calculated saddle before that state turns back. Otherwise it's the collisions times the chance of its likeliest reaction that leaves its central atom there. It has a range where a product can fall back or carry that atom off, or where the whole molecule, if it ignored its neighbours, would fill most sites but leaves within a second, as the further step that uses that state up takes a second or no time. Where r²SCAN+rVV10 has a by-product leave within that second, its calculated exit is the further step, and gives no range. By our own criterion the inhibitor stays where a lone molecule takes the layer's form within 100 s at 100 Pa, and then can't return to the gas within a second. A form that loses an H to a metal, or an acidic one to a bare metallic nitride's N or a metal's adsorbed O (whose hop to the metal is assumed), stays instead unless it's over 0.2 eV uphill in free energy, with that H adsorbed or gone as H₂ at 0.1 Pa, and always where we lack the H's energy. The layer is then taken to be complete, unless heat removes one of its molecules, or takes one over the top of a scission on a metal (other than a β hydrogen's), within a second, which may only thin it, and the precursor then has no rate. Nor has it where a form that wouldn't last crosses such a top, or loses one of two fragments other than H, sooner than it returns to the gas. Otherwise, where no form stays the surface is taken to be clean, though a few molecules may still break there, and where only another form does, whose layer wasn't calculated, the precursor has no rate. A layer is full by our own cut-off on what a further molecule gains, and a missing molecule's site is as it was before the inhibitor came. Further bonds, cross-links and reactions of a molecule's leftover ligands are left out, and only a few sorts of loss were searched. A form that has given off a by-product is assumed not to return, though on a hydroxylated oxide it might, by taking a neighbouring OH's proton.", "the_inhibitor's_fate": {"Cu(111)": {"note": "These leave out its decomposition, which has no calculated rate.", "r²SCAN+rVV10": ["stays but may not fill its layer", "stays only if its by-product can't return", "doesn't stay"], "rev-vdW-DF2": ["doesn't stay", "doesn't stay", "doesn't stay"], "optB88-vdW": ["doesn't stay", "doesn't stay", "doesn't stay"]}, "SiOCH": {"r²SCAN+rVV10": ["doesn't stay by the paths that were found", "doesn't stay by the paths that were found", "doesn't stay"], "rev-vdW-DF2": ["doesn't stay by the paths that were found", "doesn't stay by the paths that were found", "doesn't stay"], "optB88-vdW": ["doesn't stay by the paths that were found", "doesn't stay by the paths that were found", "doesn't stay"], "HSE06-D3(BJ)": ["doesn't stay by the paths that were found", "doesn't stay by the paths that were found", "doesn't stay"], "ωB97M-V": ["doesn't stay by the paths that were found", "doesn't stay by the paths that were found", "doesn't stay"]}}, "log10_of_the_precursor's_uptake_on_Cu(111)_over_that_on_SiOCH": {"without the inhibitor": {"r²SCAN+rVV10": [4.8, 5.2, 5.5], "rev-vdW-DF2": [4.7, 4.2, 3.7], "optB88-vdW": [1.8, 2.4, 2.2], "spread": [3.0, 2.8, 3.3]}}, "at_250_C": {"the inhibitor": "By r²SCAN+rVV10, on Cu(111) the inhibitor stays only if its by-product can't return, and on SiOCH it doesn't stay by the paths that were found. On Cu(111) the layer's form lasts only if the H that it loses is carried off. On Cu(111) H₂O removes a better-held molecule of the layer in about 10^-1 s (C₆H₆N* + H₂O → aniline + OH*, +0.2 eV), which may only thin it, as it's crowded. What that leaves can differ from the calculated gap. On Cu(111) the full layer's free energy is about 1.7 eV a cell above that of the clean face, with its by-product at 0.1 Pa, so it may not fill. On Cu(111) no rate is given for the layer's loss by heat. By rev-vdW-DF2 and optB88-vdW, on Cu(111) it doesn't stay.", "without the inhibitor": "By r²SCAN+rVV10, on Cu(111) the precursor is taken up by reacting (SiH(NMe₂)₃ → Si(NMe₂)₃* + H*), at about 10^4 s⁻¹. On Cu(111) that holds only if the H that it loses doesn't return. On SiOCH the precursor is taken up by reacting (O–H* + SiH(NMe₂)₃ → O–SiH(NMe₂)₂* + HNMe₂), at about 10^-1 s⁻¹. Its calculated uptake is at least tenfold faster on Cu(111) by all 3 methods. It's over 1 s⁻¹ on both by optB88-vdW."}}, "run_times": {"about": "Measured hours of all the calculations that this pair draws on, most of which other records share. A card is a GPU.", "programs": ["dft", "dft", "PET-MAD-S 1.6.0", "dft-python", "simple-dftd3 1.7"], "r²SCAN+rVV10": {"core_hours": 1445.41}, "rev-vdW-DF2": {"core_hours": 204.08}, "optB88-vdW": {"core_hours": 194.3}, "HSE06-D3(BJ)": {"core_hours": 22.88, "card_hours": 0.08}, "ωB97M-V": {"core_hours": 30.46, "card_hours": 0.15}, "searches, and other runs": {"core_hours": 665.5, "card_hours": 0.22}}}